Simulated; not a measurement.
{"formula": "ScZr2Pd", "space_group": "I4/mmm", "property": "electric field gradients and quadrupole couplings", "method": {"name": "r²SCAN", "program": "our DFT code", "known_error": "In our tests on 74 crystals, 83 quadrupole couplings of various elements lay typically 10% from the measured ones, and within 25% four times in five, though small ones can be far off."}, "notes": ["The gradients are for atoms at rest. Vzz is the tensor's principal value of largest size. A coupling is the size of eQVzz/h, for the isotope's tabulated quadrupole moment Q (Stone, IAEA, INDC(NDS)-0833, 2021). A site's number counts its element's sites in the structure's order.", "The gradient at Pd is what is left of large parts that cancel. In our repeats of gradients over 0.3 × 10²¹ V/m² that passed our other checks, our DFT code's and VASP's sizes differed by over a quarter at 3 of 36 sites of Pd and 12 of 55 of Pt."], "caution": "Some of these results are doubtful; see the notes after them.", "values": {"sites": {"Sc": {"Vzz_1e21_V_per_m2": 1.25, "asymmetry": 0.0, "Vzz_axis": "along c", "isotope": "45Sc", "quadrupole_coupling_size_MHz": 6.63, "highest_NQR_line_MHz": 1.42}, "Zr1": {"Vzz_1e21_V_per_m2": 5.82, "asymmetry": 0.05, "isotope": "91Zr", "quadrupole_coupling_size_MHz": 24.8, "highest_NQR_line_MHz": 7.43}, "Zr2": {"Vzz_1e21_V_per_m2": 2.06, "asymmetry": 0.0, "isotope": "91Zr", "quadrupole_coupling_size_MHz": 8.78, "highest_NQR_line_MHz": 2.63}, "Pd": {"Vzz_1e21_V_per_m2": -5.02, "asymmetry": 0.0, "isotope": "105Pd", "quadrupole_coupling_size_MHz": 80.1, "highest_NQR_line_MHz": 24.0}}}, "structure": {"cell": {"a": 4.712, "c": 14.869}, "sites": [["Sc", "4e", 0, 0, 0.1438], ["Zr", "4c", 0, 0.5, 0], ["Zr", "4e", 0, 0, 0.3644], ["Pd", "4d", 0, 0.5, 0.25]], "relaxed_in": "r²SCAN", "starting_structure": "a calculated one from the Alexandria database"}, "ground_state": {"method": "r²SCAN", "program": "our DFT code", "energy_above_hull_meV_per_atom": 72, "magnetic_order": "none"}, "notes_on_the_results": {"notes": ["At Zr1, Zr2 and Pd, a coarser mesh of k-points may change the gradient by up to a quarter, or by 0.04 × 10²¹ V/m² where it is small."]}, "run_times": {"this_property": ["Our DFT code, r²SCAN single point with electric field gradients (8 atoms, 2,700 k-points): 14 s on 16 vCPUs (AMD EPYC).", "Our DFT code, r²SCAN single point with electric field gradients (8 atoms, 1,125 k-points): 22 s on 4 vCPUs (AMD EPYC).", "Together these used 5.2 vCPU-minutes."]}}